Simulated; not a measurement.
{"formula": "Ca2GeSiN4", "space_group": "I-4", "property": "point defect", "of": {"defect": "Si vacancy"}, "method": {"name": "HSE06 supercell at one k-point, with the atoms held where r²SCAN left them after a search in PBEsol, and corrected for its size", "program": "VASP 6.6.1, with our DFT code for the band gap and the permittivities, and pydefect 0.10.1 for the correction", "known_error": "This sort of defect wasn't checked systematically, but donors' levels deeper than 0.1 eV were 0.3 eV from measured ones on average, and anion vacancies' 0.5 eV; it binds localised holes less deeply than our study in r²SCAN, by up to 2 eV in the widest gaps."}, "notes": ["Charges from +4 to −4 were calculated, in a supercell of 64 atoms whose images lie 10.3 Å apart. There, at one mean-value k-point, away from Γ, VASP relaxed 57 defect structures with PBEsol, and then, with r²SCAN, the best at each charge that the defect held. A relaxation stops, often at its first step in the second functional, once it is predicted to gain under 4 meV more in the first or 8 meV in the second, and that gain is counted. One that runs out of steps may have up to 50 meV left. The size correction (after Kumagai and Oba) uses a static permittivity of 11 to 21 by axis.", "The remaining notes are on the crystal's structure and ground state.", "The gap in r²SCAN is typically 20 to 30% too narrow, by our tests."], "caution": "Some of these results are doubtful; see the notes after them.", "structure": {"cell": {"a": 5.327, "c": 7.068}, "sites": [["Ca", "2a", 0, 0, 0], ["Ca", "2c", 0, 0.5, 0.25], ["Ge", "2b", 0, 0, 0.5], ["Si", "2d", 0, 0.5, 0.75], ["N", "8g", 0.1591, 0.2599, 0.6295]], "relaxed_in": "r²SCAN", "starting_structure": "a calculated one from the Open Quantum Materials Database"}, "values": {"host_band_gap_eV": 5.01, "stable_charges": null, "transition_levels": [{"charges": "+4/+3", "above_valence_band_eV": 0.89, "below_conduction_band_eV": 4.12}, {"charges": "+3/+2", "above_valence_band_eV": 0.95, "below_conduction_band_eV": 4.05}, {"charges": "+2/+1", "above_valence_band_eV": 1.92, "below_conduction_band_eV": 3.09}, {"charges": "+1/-1", "above_valence_band_eV": null, "below_conduction_band_eV": null}, {"charges": "-1/-4", "above_valence_band_eV": null, "below_conduction_band_eV": null}]}, "ground_state": {"method": "r²SCAN", "program": "our DFT code", "energy_above_hull_meV_per_atom": 16, "magnetic_order": "none"}, "notes_on_the_results": {"notes": ["VASP then ran HSE06 on ten of the defect's structures and on the perfect cell, with the atoms held. Those are the states that were stable in r²SCAN or might become so, and the hybrid hasn't tested any other charge. The valence-band top is the perfect cell's highest level, moved by r²SCAN's step from its k-point to the true top, and the gap of 5.0 eV is HSE06's by our DFT code.", "The study in r²SCAN has these doubts. The closed shell at a charge of 0 came out unstable beside a stable open one, from whose structure it wasn't started. So a lower form or spin of it may have been missed, and its energy and levels aren't settled. That charge may be the lowest in mid-gap, so the energy there isn't settled. With the Fermi level at the conduction-band bottom, Ge on Si's site and a distant vacancy of Ge together may cost less, so there this vacancy may turn into such a pair. By this method a hole also traps itself in the perfect crystal, by perhaps 0.23 eV, so no more than the rest of its depth binds it to the defect. The hybrid ran only on its structures, so a level beside a charge of 0 isn't settled here either.", "A hybrid can put a charge's structures and spins in another order than r²SCAN does, and tends to favour bonds between anions. So any other one that r²SCAN had relaxed was to be repeated too, if by r²SCAN's differences of energy it would come within 0.2 eV of being stable in HSE06, or within 0.8 eV where it has more such bonds than r²SCAN's choice. That added one run, at a charge of +3, but that changes none of the stable states.", "As the Fermi level rises through the gap, the defect's charge seems to go from +4 to +3, then +2, then +1, then −1, then −4. (+4/+3) lies 0.89 eV above the valence-band top and 4.12 eV below the conduction-band bottom. (+3/+2) lies 0.95 eV above the valence-band top and 4.05 eV below the conduction-band bottom. (+2/+1) lies 1.92 eV above the valence-band top and 3.09 eV below the conduction-band bottom. (+1/−1) isn't settled, and came out 2.23 eV above the valence-band top and 2.77 eV below the conduction-band bottom. It takes more than one electron at once (negative U), and there the charge 0 lies 0.19 eV higher.", "At a charge of −4, its 4 nearest N (at first 1.76 Å away) move about 0.4 Å outwards. At a charge of −1, with one unpaired electron and 61% of the atoms' spin on one N, one N atom nearby moves 2.1 Å, into the empty site, and then has 2 N at 1.40 Å. At a charge of +1, with one unpaired electron and 56% of the atoms' spin on one N, one N atom nearby moves 2.2 Å, into the empty site, and then has 3 N at 1.39 to 1.45 Å. At a charge of +2, one N atom nearby moves 2.2 Å, into the empty site, and then has 3 N at 1.33 to 1.39 Å. At a charge of +3, with one unpaired electron and 57% of the atoms' spin on one Ge and one N, one N atom nearby moves 2.2 Å, into the empty site, and then has 3 N at 1.34 to 1.40 Å.", "At a charge of +2, HSE06 leaves a force of 1.2 eV/Å, net of any in the perfect cell, on an atom, so that state might gain up to some tenths of an eV by relaxing. With self-interaction taken out, the study in r²SCAN traps a hole 3.08 eV from the valence-band top, at a charge of −3. Methods can differ by half an eV or more on such a carrier, even on one structure.", "At a charge of +2 at least one starting structure didn't settle, or rearranged the whole cell, and is left out. At a charge of −2 or above, the vacancy's holes can bond the anions around it in many ways. So further starting structures brought those anions together, or moved one towards the empty site. The most promising new structures, if any, were also relaxed in r²SCAN, and count where it finds them clearly lower. A still lower one isn't ruled out.", "At a charge of +1, +2 and +3 it has in effect become N on Si's site beside a vacancy of N. No barrier to that change was calculated, so a plain vacancy may persist, with other levels. Only the nearest neighbours are listed, so longer bonds may be left out.", "The charge +3 is stable by only 0.03 eV, which is within this method's error, so it may not be stable at all. HSE06 often makes so wide a gap too narrow, by a few tenths of an eV or, in the widest, by over 2 eV, so levels may lie further from one edge or both than is given, and one just inside the true gap may be missed.", "Separate calculations, on this crystal or similar ones, suggest that, at a charge of −2, −3 or −4, the vacancy may have a lower structure than this search found, in which an atom of another element has left its own site for the empty one. So the values that this is estimated to change most aren't given, and others may be off by some tenths of an eV. The other values and notes are for the structures that were found, which may persist behind a barrier that wasn't calculated.", "The remaining notes are on the crystal's structure and ground state.", "The crystal lies 16 meV per atom above another structure of this formula, one from our own calculations in space group Pc."]}, "run_times": {"this_property": ["Our DFT code, r²SCAN single point (8 atoms, 108 k-points): 5 s on 4 vCPUs (AMD EPYC).", "Our DFT code, HSE06 single point with band energies (8 atoms, 4×4×4 k-mesh, bands at 2 k-points): 15 s on 16 vCPUs (AMD EPYC).", "Our DFT code, r²SCAN single point with band energies (8 atoms, 6×6×6 k-mesh, bands at 4 k-points): 7 s on 4 vCPUs (AMD EPYC).", "Our DFT code, r²SCAN DFPT Γ-point phonons, permittivity and Born charges with their ground state (8 atoms, 108 k-points, further k-points of its own for the field's response): 13 s on 16 vCPUs (AMD EPYC).", "pydefect, finite-size charge corrections, 77 runs: 2 to 4 s each on 4 vCPUs, summing to 2.9 min.", "Its runs, timed or not, include those on the perfect crystal, and the semilocal search for the defect's structures."]}}